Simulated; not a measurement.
{"step": "the O vacancy + H₂ → 2 H on its cations", "site": "a vacancy of O", "place": "4.8 Å into the bixbyite In₂O₃ from interface 2, bixbyite In₂O₃(001) over amorphous Al₂O₃", "stack": "amorphous Al₂O₃ on bixbyite In₂O₃(001)", "series": ["the reactions of one O vacancy (at O80, a vacancy of O) in a stack of amorphous Al₂O₃ on bixbyite In₂O₃(001), by the reagent", "the step the O vacancy + H₂ → 2 H on its cations, at the O vacancy of bixbyite In₂O₃ in a stack of amorphous Al₂O₃ on bixbyite In₂O₃(001), by its depth at interface 2, bixbyite In₂O₃(001) over amorphous Al₂O₃"], "model": "The clean cell has 230 atoms and is 10.2 × 10.2 Å in the plane. It repeats 15 Å of bixbyite In₂O₃ and 12 Å of amorphous Al₂O₃, with no vacuum. The periodic stack has 15 Å of bixbyite In₂O₃(001), at its own lattice, and 12 Å of amorphous Al₂O₃, with two abrupt interfaces and no hydrogen. The glass was melted and quenched between the crystal's faces, with springs to keep the crystal whole, on the learned potential NEP89, and then annealed on the learned potential PET-MAD, while a restraint kept the layers from polarising along the normal. This one was chosen from 8 that r²SCAN relaxed, by their energies, gaps, built-in fields and odd coordinations. r²SCAN aged it by keeping whichever of 140 local disturbances lowered it, and relaxed its atoms and its period. It is one model of many possible local structures. The disorder of so small a cell leaves a built-in field of about 0.5 V/nm in the film, in HSE06, which shifts its levels with depth.", "method": "Plane-wave PAW DFT in our DFT code, with waves that fade out about a cutoff of 510 eV and end at 561, the one k-point (¼, ¼, ¼) and 0.01 eV of Gaussian smearing. A model of springs sketched routes for this step, with its possible partners and the sides from which they meet. PET-MAD and another learned potential followed those, and proposed 5 routes. The meta-GGA r²SCAN took a single point at each one's top, and relaxed the ends of the lowest 2, with all atoms free in a fixed lattice. It ran a climbing-image nudged elastic band of five inner images on 2 of them, and the one with about the lowest top is given, with a preference for the named bonds and for low ends. The screened hybrid HSE06 then relaxed that route's ends and band again. The values in the double range-separated hybrid HISS are single points on HSE06's structures. The values in r²SCAN+rVV10 and the GGA RPBE are single points on r²SCAN's structures. The periodic images of each stage's fitted dipole are removed by this study's own model of layered dielectrics. Every functional's start, top and end were solved with a search for lower electronic states. This is one step at one site of one model, and another mechanism can be lower. The energies have no vibrations, tunnelling or temperature.", "known_errors": "Against 10 measured activation energies of H₂'s reaction with dangling bonds and of the H's loss, with zero-point terms, HSE06 was 0.35 eV off on average (16% of their size). That missed our marks, but beat predicting no change between like cases. The others' mean misses were: HISS 0.36 eV (17%), r²SCAN 0.39 eV (18%). At the Si and Ge of a channel, its barriers counted from H₂ in the gas were on average 0.33 eV too low (21%), and its energies to free an H atom 0.48 eV too high (18%). Some of the measured barriers count from H₂ dissolved in the oxide, which could move that first error by 0.1 eV (6%) either way. Those are all in Si, SiGe, SiC or SiO₂, and no other material's, passivant's or step's energy was checked. In 162 cases drawn at random, a wider search from another seed found a top over 0.1 eV lower in r²SCAN for 11, by up to 1.05 eV (65% of its barrier). In 124 cases, VASP's r²SCAN barrier on the same structures differed by 0.01 eV on average (0.9%). A site alone was relaxed once from the clean stack's structure, with no search for lower forms. ", "conventions": "The reaction energy is the end's less the start's. Each is this route's own local minimum, with the reactants or the products side by side, and their lowest form can lie well under it. Atoms keep their numbers in the clean stack, but for added ones and the site's own H, which follow those, and z runs across the layers. Each near atom is given in one periodic image, so a bond may cross the cell's edge. An IAO charge is an atom's charge in our DFT code's intrinsic atomic orbitals.", "bonds_in_HSE06": {"broken": ["H231–H232"], "formed": ["In12–H231", "In12–H232", "In16–H231", "In21–H232"]}, "barrier_eV": {"HSE06": 0.69, "HISS": 0.71, "r²SCAN": 0.63, "r²SCAN+rVV10": 0.63, "RPBE": 0.7}, "reverse_barrier_eV": {"HSE06": 1.49, "HISS": 1.73, "r²SCAN": 1.4, "r²SCAN+rVV10": 1.38, "RPBE": 1.2}, "reaction_energy_eV": {"HSE06": -0.79, "HISS": -1.02, "r²SCAN": -0.77, "r²SCAN+rVV10": -0.75, "RPBE": -0.5}, "eV over the neutral site alone and H₂ in the gas": {"start": {"HSE06": 1.43, "HISS": 1.35, "r²SCAN": 1.29, "r²SCAN+rVV10": 1.17, "RPBE": 1.79}, "top": {"HSE06": 2.12, "HISS": 2.06, "r²SCAN": 1.92, "r²SCAN+rVV10": 1.8, "RPBE": 2.49}, "end": {"HSE06": 0.64, "HISS": 0.33, "r²SCAN": 0.51, "r²SCAN+rVV10": 0.42, "RPBE": 1.29}}, "agreement_of_the_functionals": {"spread_of_the_barrier": "0.08 eV, or 12% of HSE06's barrier", "all_give_the_reaction_energy_one_sign": true}, "paths": {"HSE06": {"distance_along_it_angstrom": [0.0, 1.02, 2.04, 2.6, 3.91, 4.77, 5.46], "uncorrected_energy_eV": [0.0, 0.02, 0.05, 0.08, 0.69, -0.55, -0.78], "lengths_angstrom": {"In12–H231": [2.61, 2.16, 2.63, 2.57, 2.35, 2.13, 1.99], "In12–H232": [2.24, 2.73, 2.19, 2.14, 1.97, 1.93, 1.92], "In16–H231": [2.27, 2.21, 2.27, 2.18, 1.84, 1.83, 1.85], "In21–H231": [3.92, 3.42, 4.03, 3.84, 3.19, 3.51, 3.44], "In21–H232": [3.67, 4.07, 3.32, 3.13, 2.27, 1.86, 1.85], "In24–H231": [4.11, 3.55, 4.0, 3.77, 3.11, 3.19, 3.01], "H231–H232": [0.75, 0.75, 0.75, 0.75, 1.03, 1.95, 2.26]}}, "r²SCAN": {"distance_along_it_angstrom": [0.0, 0.89, 1.62, 2.61, 3.42, 4.48, 5.81], "uncorrected_energy_eV": [0.0, 0.05, 0.0, 0.02, 0.13, 0.63, -0.76], "lengths_angstrom": {"In12–H231": [2.57, 2.16, 2.24, 2.67, 2.48, 2.32, 1.98], "In12–H232": [2.23, 2.61, 2.54, 2.14, 2.12, 1.98, 1.93], "In16–H231": [2.28, 2.21, 2.23, 2.29, 2.13, 1.85, 1.86], "In21–H231": [3.89, 3.31, 3.66, 4.04, 3.71, 3.17, 3.47], "In21–H232": [3.65, 4.03, 3.85, 3.39, 2.97, 2.25, 1.84], "In24–H231": [4.07, 3.6, 3.34, 4.11, 3.51, 3.09, 3.03], "H231–H232": [0.75, 0.75, 0.74, 0.75, 0.76, 1.03, 2.26]}}}, "hydrogen's_vibrations_in_r²SCAN": {"moving_atoms_with_all_others_held": ["H231", "H232"], "harmonic_modes_per_cm": {"start": [324, 486, 585, 706, 956, 4224], "top": ["1011i", 502, 797, 919, 1297, 1406], "end": [390, 641, 670, 903, 1495, 1752], "H₂ in the gas": [4437]}, "zero_point_energy_to_add_eV": {"barrier": {"H": -0.146, "D": -0.103}, "top_over_H₂_in_the_gas": {"H": 0.03, "D": 0.02}, "reverse_barrier": {"H": -0.058, "D": -0.041}, "reaction_energy": {"H": -0.089, "D": -0.063}}}, "rates": {"about": "Estimates as (kT/h) exp(−barrier/kT), with any zero-point term above, and with no entropy or tunnelling. They are for atoms that already lie as at that end, so the supply of a reactant isn't in them. A barrier under 0.15 eV has none, nor has a path with no top between its ends, or an end that is held or that lies over a dip. The isotope ratio is from the harmonic partition functions of the modes above. An error of 0.1 eV is a factor of 18 at 125 °C, and of 6 at 400 °C.", "forward at 125 °C": {"log10_per_second": {"HSE06": 6.0, "HISS": 5.8, "r²SCAN": 6.8, "r²SCAN+rVV10": 6.8, "RPBE": 5.9}, "spread_in_decades": 1.0, "rate_over_that_with_D_for_every_moving_H": 4.7}, "forward at 400 °C": {"log10_per_second": {"HSE06": 9.1, "HISS": 8.9, "r²SCAN": 9.5, "r²SCAN+rVV10": 9.5, "RPBE": 9.0}, "spread_in_decades": 0.6, "rate_over_that_with_D_for_every_moving_H": 2.8}, "reverse at 125 °C": {"log10_per_second": {"HSE06": -5.2, "HISS": -8.2, "r²SCAN": -4.1, "r²SCAN+rVV10": -3.8, "RPBE": -1.5}, "spread_in_decades": 6.7, "rate_over_that_with_D_for_every_moving_H": 1.9}, "reverse at 400 °C": {"log10_per_second": {"HSE06": 2.4, "HISS": 0.6, "r²SCAN": 3.1, "r²SCAN+rVV10": 3.2, "RPBE": 4.6}, "spread_in_decades": 4.0, "rate_over_that_with_D_for_every_moving_H": 1.6}}, "electrons_in_HSE06": {"gap of bixbyite In₂O₃, eV": 2.6, "start": {"iao_charges": {"H231": 0.1, "H232": -0.01, "In12": 0.83, "In21": 0.96, "In16": 1.21, "In24": 1.15}, "localised orbitals over the valence edge of bixbyite In₂O₃": [{"eV": 2.03, "spin": "both", "filling": 1.0, "largest_shares": {"In12": 0.22, "In21": 0.15, "O73": 0.06, "O61": 0.06}}, {"eV": 4.73, "spin": "both", "filling": 0.0, "largest_shares": {"In12": 0.07, "In21": 0.05, "O62": 0.04, "In16": 0.03}}]}, "top": {"iao_charges": {"H231": -0.16, "H232": 0.0, "In12": 1.02, "In21": 0.97, "In16": 1.12, "In24": 1.18}, "localised orbitals over the valence edge of bixbyite In₂O₃": [{"eV": 2.48, "spin": "both", "filling": 1.0, "largest_shares": {"H231": 0.19, "H232": 0.17, "In21": 0.1, "In12": 0.07}}, {"eV": 4.73, "spin": "both", "filling": 0.0, "largest_shares": {"In12": 0.07, "In21": 0.06, "H232": 0.05, "O49": 0.04}}]}, "end": {"iao_charges": {"H231": -0.24, "H232": -0.22, "In12": 1.09, "In21": 1.12, "In16": 1.12, "In24": 1.22}, "localised orbitals over the valence edge of bixbyite In₂O₃": [{"eV": 0.86, "spin": "both", "filling": 1.0, "largest_shares": {"H231": 0.26, "H232": 0.18, "O93": 0.06, "O60": 0.05}}, {"eV": 4.8, "spin": "both", "filling": 0.0, "largest_shares": {"In12": 0.06, "H232": 0.04, "In21": 0.04, "O49": 0.03}}]}}, "ends_in_HSE06": {"start": [{"atom": "H231", "bonds_angstrom": {"H232": 0.749}}, {"atom": "H232", "bonds_angstrom": {"H231": 0.749}}, {"atom": "In12", "bonds_angstrom": {"O61": 2.224, "O95": 2.246, "O73": 2.28, "O89": 2.394, "O105": 2.45}}, {"atom": "In21", "bonds_angstrom": {"O74": 2.174, "O60": 2.203, "O49": 2.225, "O54": 2.25, "O62": 2.26}}, {"atom": "In16", "bonds_angstrom": {"O93": 2.082, "O77": 2.106, "O62": 2.147, "O96": 2.161, "O63": 2.222}}, {"atom": "In24", "bonds_angstrom": {"O57": 2.089, "O63": 2.122, "O73": 2.152, "O49": 2.155, "O55": 2.216}}], "end": [{"atom": "H231", "bonds_angstrom": {"In16": 1.853, "In12": 1.986}, "bond_angles_degrees": [161.0]}, {"atom": "H232", "bonds_angstrom": {"In21": 1.849, "In12": 1.924}, "bond_angles_degrees": [169.1]}, {"atom": "In12", "bonds_angstrom": {"H232": 1.924, "H231": 1.986, "O105": 2.22, "O95": 2.229, "O89": 2.239, "O73": 2.243, "O61": 2.336}}, {"atom": "In21", "bonds_angstrom": {"H232": 1.849, "O54": 2.138, "O74": 2.183, "O62": 2.186, "O49": 2.199, "O60": 2.225}}, {"atom": "In16", "bonds_angstrom": {"H231": 1.853, "O93": 2.102, "O96": 2.162, "O77": 2.193, "O62": 2.215, "O63": 2.29}}, {"atom": "In24", "bonds_angstrom": {"O57": 2.08, "O63": 2.091, "O73": 2.143, "O49": 2.16, "O55": 2.204}}]}, "near_atoms_in_HSE06_angstrom": {"start": {"H232": [0.3, 0.75, -1.25], "H231": [-0.17, 0.56, -1.8], "In12": [1.45, -1.0, -0.46], "In21": [-1.04, -0.93, 1.72], "In16": [-1.46, 1.89, -0.48], "O62": [-2.51, 0.52, 0.8], "In24": [1.37, 1.37, 1.92], "O89": [-0.02, -1.87, -2.14], "O73": [2.8, 0.54, 0.55], "O63": [0.13, 2.71, 0.84], "O96": [-2.28, 0.56, -1.98], "O49": [-0.2, 0.56, 3.15], "O105": [2.37, 0.47, -2.19], "O74": [-2.19, -2.3, 0.48], "O61": [2.53, -2.28, 1.01], "O93": [-0.35, 2.97, -1.86], "O60": [0.27, -2.25, 2.9], "In7": [-1.33, -0.94, -3.51], "In10": [-1.29, -3.4, -1.08], "In2": [1.33, 2.07, -3.13], "O95": [2.77, -2.29, -1.76], "O185": [-0.11, 0.83, -4.01], "O55": [2.57, 0.14, 3.32], "O77": [-2.64, 3.33, 0.51], "In19": [1.34, -3.79, 1.91], "O54": [-2.48, -1.79, 3.22], "In29": [1.0, -0.85, 4.4], "In17": [-3.74, 2.01, 1.87], "O57": [2.45, 2.9, 2.85], "In22": [-1.21, 4.22, 1.89], "In4": [3.62, -0.89, -3.15], "In23": [-3.72, -3.04, 1.86], "In25": [3.9, 1.7, 4.07]}, "top, those over 0.1 Å from the start": {"H232": [0.0, 0.0, 0.0], "H231": [-0.03, 0.7, -0.75], "In12": [1.56, -1.03, -0.62], "O63": [0.16, 2.79, 0.9], "In7": [-1.33, -0.87, -3.43], "O95": [2.81, -2.34, -1.82]}, "end, those over 0.1 Å from the start": {"H232": [0.17, -1.06, 0.68], "H231": [0.24, 0.69, -0.75], "In12": [1.48, -0.85, -0.72], "In21": [-1.23, -0.97, 1.88], "In16": [-1.27, 1.73, -0.49], "O63": [0.18, 2.81, 0.92], "O61": [2.45, -2.22, 0.91], "In7": [-1.31, -0.86, -3.43], "O77": [-2.58, 3.22, 0.46], "O54": [-2.56, -1.85, 3.3]}}, "other_routes_in_r²SCAN": ["Its top lies 0.00 eV over the given one's."], "run_times": ["r²SCAN relaxation in our DFT code (230 atoms): 73 s on 16 vCPUs (AMD EPYC).", "r²SCAN single point with a search for lower states in our DFT code, 5 runs (229 to 231 atoms): 98 to 150 s each on 16 vCPUs (AMD EPYC, Intel Xeon).", "sketches of the reaction's routes from a model of springs: 4 s on 2 vCPUs (AMD EPYC).", "searches for saddles and their ends with a learned potential, and not DFT (231 atoms): 35 s on one shared H100.", "r²SCAN single point in our DFT code, 5 runs (231 atoms): 32 to 54 s each on 16 vCPUs (AMD EPYC, Intel Xeon).", "r²SCAN relaxation of a reaction's end in our DFT code, 7 runs (229 to 231 atoms): 59 to 331 s each on 16 vCPUs (AMD EPYC, Intel Xeon).", "search of the reaction's routes with the learned potential PET-MAD (231 atoms): 1,697 s on 16 vCPUs (AMD EPYC).", "r²SCAN elastic band in our DFT code, 2 runs (231 atoms): 1,219 to 2,350 s each on 16 vCPUs (Intel Xeon).", "HSE06 relaxation in our DFT code (230 atoms): 186 s on 16 vCPUs (AMD EPYC).", "HSE06 single point with a search for lower states in our DFT code (230 atoms): 371 s on 32 vCPUs (AMD EPYC).", "HSE06 relaxation of a reaction's end in our DFT code, 3 runs (229 to 231 atoms): 11 to 14 s each on one H200.", "HSE06 elastic band in our DFT code (231 atoms): 79 s on one H200.", "HSE06 single point with a search for lower states in our DFT code, 4 runs (229 to 231 atoms): 25 to 27 s each on one H200.", "HISS single point with a search for lower states in our DFT code, 4 runs (229 to 231 atoms): 41 to 63 s each on one H200.", "HISS single point with a search for lower states in our DFT code (230 atoms): 462 s on 32 vCPUs (AMD EPYC).", "RPBE single point with a search for lower states in our DFT code, 5 runs (229 to 231 atoms): 63 to 107 s each on 16 vCPUs (AMD EPYC, Intel Xeon).", "r²SCAN+rVV10 single point with a search for lower states in our DFT code, 5 runs (229 to 231 atoms): 81 to 144 s each on 16 vCPUs (AMD EPYC).", "r²SCAN displacements of hydrogen in our DFT code, 3 runs (231 atoms): 213 to 519 s each on 16 vCPUs (AMD EPYC, Intel Xeon)."]}